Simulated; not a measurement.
{"formula": "TiV2O4", "space_group": "Fd-3m", "property": "pair of antisites", "of": {"defect": "Ti and V on each other's sites", "charge": 0}, "method": {"name": "r²SCAN+U (U = 1.4 eV on Ti and 1 eV on V) supercell, relaxed in a fixed cell", "program": "dft", "known_error": "It wasn't checked against measurement; in our tests larger cells changed it by up to 0.52 eV, and may change it by more where the two atoms aren't neighbours or leave their sites."}, "notes": ["Two nearby atoms of unlike elements, from among Ti and V, were exchanged in an antiferromagnetic supercell of 112 atoms that repeats every 12.0 Å, and all atoms were relaxed in the fixed cell.", "Only the neutral defect was calculated, though in a crystal with a gap a charged one may cost less.", "The remaining notes are on the crystal's structure and ground state.", "In our tests on oxides, the gap in r²SCAN with a U missed measured ones by 0.5 eV on average, and was about as often too wide as too narrow.", "r²SCAN+U can choose the wrong magnetic order, or give one to a crystal that really has none."], "caution": "Some of these results are doubtful; see the notes after them.", "structure": {"origin_choice": 2, "cell": {"a": 8.521}, "sites": [["Ti", "8a", 0.125, 0.125, 0.125], ["V", "16d", 0.5, 0.5, 0.5], ["O", "32e", 0.2502, 0.2502, 0.2502]], "relaxed_in": "r²SCAN+U (U = 1.4 eV on Ti and 1 eV on V)", "starting_structure": "a calculated one from the Open Quantum Materials Database"}, "values": {"energy_to_exchange_two_nearby_atoms_eV": 0.81}, "ground_state": {"method": "r²SCAN+U", "program": "dft", "energy_above_hull_meV_per_atom": 0, "magnetic_order": "antiferromagnetic"}, "notes_on_the_results": {"notes": ["The cheapest pair is Ti–V (3.54 Å), whose exchange takes 0.81 eV.", "The mean distance to the atoms that were nearest to each site goes from 1.85 to 1.92 Å with V on Ti's site (4 O) and from 2.13 to 2.08 Å with Ti on V's site (6 O).", "The exchanged atoms' moments: V +1.5 μB, against +2.1 on its own site; Ti +0.7 μB, against +0.0 on its own site. Each is counted in a sphere whose size follows the atom's shortest bond, so part of a change can come from that. The crystal's gap in r²SCAN+U is 1.32 eV, and the swap leaves no level deep in it, and no free electrons or holes. Its empty levels lie down to about 0.2 eV under the conduction band.", "With a U, electrons can settle in several states. Those beside the swap weren't fully searched, and no start moved an electron between atoms, so a lower state may have been missed.", "A learned potential (PET-OMat) gave DFT its first guesses, and found no other low minimum by pushing the atoms around this pair, leaving aside any in which it goes back. Also relaxed: Ti–V (3.50 Å), 0.06 eV higher; Ti–V (3.55 Å), 0.06 eV higher.", "The remaining notes are on the crystal's structure and ground state.", "In its magnetic order, a distortion strains the crystal by up to 0.4% and shifts atoms by up to 0.03 Å, which is averaged out in the structure that is given."]}, "run_times": {"this_property": ["The learned potential PET-OMat, relaxations of a supercell with an antisite pair (112 atoms, 3 defect positions): 80 s on 16 vCPUs (AMD EPYC).", "r²SCAN+U relaxation in a fixed cell, 4 runs (112 atoms, 2×2×2 k-mesh, spin-polarised): from 2.2 min (5 steps) to 3.9 min (6 steps) on 16 vCPUs (AMD EPYC), summing to 12 min.", "r²SCAN+U single point, 9 runs (112 atoms, spin-polarised): from 2.0 min (2×2×2 k-mesh) to 3.0 min (16 k-points) on 16 vCPUs (AMD EPYC), summing to 23 min.", "r²SCAN+U single point, 2 runs (28 atoms, spin-polarised): 32 s (32 k-points) and 40 s (64 k-points) on 4 vCPUs (AMD EPYC).", "Together these used 9.8 vCPU-hours.", "Its runs, timed or not, include those on the perfect crystal."]}}